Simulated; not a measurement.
{"formula": "SiC", "space_group": "F-43m", "property": "point defect", "of": {"defect": "Ru on C's site"}, "method": {"name": "r²SCAN supercell at one k-point, searched from several starting structures in PBEsol, corrected for its size, and set against HSE06's band edges, with the energies of the states that are stable or nearly so from a larger supercell of 144 atoms", "program": "VASP 6.6.1, with our DFT code for the band edges and the permittivity, and pydefect 0.10.1 for the correction", "known_error": "Twenty-nine levels of Ti to Cu, nearly all in tetrahedral semiconductors, were 0.2 eV from measured ones on average, but both in gaps of over 3.5 eV were 0.8 too high; formation energies were 0.5 eV off for Schottky and Frenkel pairs, nearly all in halides, and a like calculation of neutral oxygen vacancies was 0.8 eV off; those tests had no larger supercell and no 4d or 5d guest."}, "notes": ["Where Ru has a partly filled d or f shell, its levels are less sure, since r²SCAN misplaces such a shell.", "The remaining notes are on the crystal's structure and ground state.", "The gap in r²SCAN is typically 20 to 30% too narrow, by our tests."], "caution": "Some of these results are doubtful; see the notes after them.", "values": {"host_band_gap_eV": 2.23, "stable_charges": [2, 0], "further_charges_may_be_stable": true, "transition_levels": [{"charges": "+2/0", "above_valence_band_eV": 0.76, "below_conduction_band_eV": 1.47}], "formation_energy_with_fermi_level_at_valence_band_top_eV": {"+3": 4.8, "+2": 4.45, "+1": 5.21, "0": 5.97, "-1": 8.72}, "formation_energy_with_fermi_level_in_mid_gap_eV": 5.97, "growth_for_these_energies": {"favours_the_defect": "most", "chemical_potentials_from_elements_at_0_K_eV": {"Ru": -0.72, "C": 0.0}, "in_equilibrium_with": ["solid RuSi from the Materials Project"]}, "unpaired_electrons": {"+2": 2, "0": 0}, "capture_of_a_carrier": {"charge_before": 2, "captures": "electron", "zero_phonon_line_eV": 1.46, "relaxation_energy_eV": 0.38, "mean_phonon_energy_meV": 66, "huang_rhys_factor": 5.7, "classical_barrier_to_nonradiative_capture_eV": 0.78, "emission_peak_if_radiative_eV": 1.08, "emission_width_at_300_K_eV": 0.4}}, "structure": {"cell": {"a": 4.356}, "sites": [["Si", "4a", 0, 0, 0], ["C", "4c", 0.25, 0.25, 0.25]], "relaxed_in": "r²SCAN", "starting_structure": "a measured one from the Crystallography Open Database"}, "ground_state": {"method": "r²SCAN", "program": "our DFT code", "energy_above_hull_meV_per_atom": 0, "magnetic_order": "none"}, "notes_on_the_results": {"notes": ["Charges from +4 to −4 were calculated, in a supercell of 72 atoms whose images lie 9.7 Å apart. There, at one mean-value k-point, away from Γ, VASP relaxed 27 defect structures with PBEsol, and then, with r²SCAN, the best at each charge that the defect held. A relaxation stops, often at its first step in the second functional, once it is predicted to gain under 4 meV more in the first or 8 meV in the second, and that gain is counted. One that runs out of steps may have up to 50 meV left. The size correction (after Kumagai and Oba) uses a static permittivity of 9.8.", "Aligned by the mean electrostatic potential, HSE06's valence-band top lies 0.50 eV below r²SCAN's, and its conduction-band bottom 0.01 eV above r²SCAN's, whose gap is 1.72 eV with the supercell's settings. Unless it is said below, a deep level stays put while those edges move, so its depth changes by that edge's shift.", "With r²SCAN, VASP also relaxed the states that are stable or nearly so in a larger supercell, of 144 atoms whose images lie 12.7 Å apart, and corrected them likewise. That changed their energies by +0.01 eV at +3, −0.04 eV at +2, −0.02 eV at +1 and +0.02 eV at 0. The results include those changes, while the structures, the relaxation that follows a capture and any other state's energy are the first cell's. Counting from the valence-band top, the first cell alone gave (+2/0) at 0.73 eV.", "The level (+2/0) takes more than one electron at once, but there the charge +1 lies 0.01 eV higher, so near that a negative U isn't shown.", "At a charge of 0, it has 4 Si at 2.17 Å, where C had 4 Si at 1.89 Å. At a charge of +2, with two unpaired electrons and 73% of the atoms' spin on one Ru, it has 3 Si at 2.19 Å and 3 C at 2.38 Å, where C had 4 Si at 1.89 Å (of which 1 Si is now 2.68 Å away), and lies 0.9 Å off the site.", "At a charge of +2 the defect can capture an electron from the conduction-band bottom, which frees 1.46 eV. The atoms then move, by 1.4 amu^½ Å in mass-weighted distance, and give 0.38 eV to phonons, so the emission peaks at 1.08 eV. Of that relaxation, 0.10 eV is the correction for the cell's size, mostly for the ions' polarisation beyond it. The motion and its forces are only those within the cell. By the forces that set off that motion, the phonons' mean energy is 66 meV, and so the Huang–Rhys factor is 5.7. That makes the band 0.37 eV wide at half its height in the cold, and 0.40 eV at 300 K. The two states' parabolas cross 0.78 eV up, which is the classical barrier to capture without light. Any error in HSE06's gap passes into these energies. This capture is at the level (+2/+1), 0.77 eV above the valence-band top and 1.46 eV below the conduction-band bottom. That isn't among the levels above, since the state at a charge of +1 misses being stable by 0.01 eV where it comes nearest. In that state, with one unpaired electron and 75% of the atoms' spin on one Ru, it has 4 Si at 2.16 to 2.63 Å and 3 C at 2.36 to 2.43 Å, where C had 4 Si at 1.89 Å, and lies 0.9 Å off the site. Stiff modes rule the phonons' mean energy, so the Huang–Rhys factor is a lower bound. This isn't the light of a transition within Ru's own d or f shells, which wasn't calculated. In our tests in GaN, this method's emission peaks were 0.15 to 0.9 eV too low.", "With the Fermi level at the valence-band top, the formation energy is 5.49 eV at a charge of +4 and 11.54 eV at −2. By these runs those charges are never stable, and in a larger cell the defect may not keep them.", "The supercell's shape and volume were held, and the strain around this Ru reaches its images, so the formation energies may be too high or too low.", "The size correction reaches 2.2 eV in the first supercell, so the energy at a charge of +3 is less sure. Each charge's spin was chosen at a k-point that splits degenerate levels, and in PBEsol unless another came close there, so a higher one may be the true one. Only the nearest neighbours are listed, so longer bonds may be left out.", "The functionals r²SCAN and HSE06 agree that this defect can turn positive (a donor level), but not on its charges: in r²SCAN it is stable at a charge of +2 and 0; in HSE06 at +2, +1 and 0. A level counts here however deep it is, and needn't dope the crystal. Further charges may be stable in r²SCAN. No level has a value in two of them. These results aren't independent: the hybrid starts from r²SCAN's structures and spins and tries no other charge, and r²SCAN takes HSE06's band edges. The defect wasn't calculated in DD-RSH-CAM.", "Across a series of dopants on C's site in this crystal, r²SCAN, HSE06 and DD-RSH-CAM only partly agree on the trend of the levels that all three give as values. Among 7 dopants, 14 pairs of those levels have the same charges and lie at least 5% of the gap apart in some functional, and all three put 10 of these pairs in the same order. That leaves out any level that one of them doesn't settle, on which they may agree less. On whether a dopant can turn positive, negative, both or neither anywhere in the gap, they agree for 7 of the 7 whose stable charges all three give."]}, "run_times": {"this_property": ["Our DFT code, r²SCAN single point (2 atoms, 432 k-points): 3 s on 4 vCPUs (AMD EPYC).", "Our DFT code, HSE06 single point with band energies (2 atoms, 432 k-points, bands at 1 k-point): 4 s on 16 vCPUs (AMD EPYC).", "Our DFT code, r²SCAN single point with band energies (2 atoms, 10×10×10 k-mesh, bands at 4 k-points): 3 s on 4 vCPUs (AMD EPYC).", "Our DFT code, r²SCAN DFPT Γ-point phonons, permittivity and Born charges with their ground state (2 atoms, 432 k-points, further k-points of its own for the field's response): 5 s on 4 vCPUs (AMD EPYC).", "pydefect, finite-size charge corrections, 35 runs: 1 to 3 s each on 4 vCPUs (AMD EPYC), summing to 70 s.", "Its runs, timed or not, include those on the perfect crystal, and any on an element, but not those behind its hull of competing phases."]}}